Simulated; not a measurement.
{"formula": "BaCuSb", "space_group": "P6_3/mmc", "property": "band gap", "method": {"name": "HSE06, without phonons or spin–orbit coupling, but for the values that name the coupling", "program": "dft", "known_error": "In our tests on 80 compounds of Cu or Ag, HSE06 missed the measured gap by 0.35 eV on average, and was usually too narrow."}, "notes": ["The change that spin–orbit coupling makes to the gap is from HSE06 made self-consistent with it."], "caution": "Some of these results are doubtful; see the notes after them.", "structure": {"cell": {"a": 4.571, "c": 9.52}, "sites": [["Ba", "2a", 0, 0, 0], ["Cu", "2c", "1/3", "2/3", 0.25], ["Sb", "2d", "1/3", "2/3", 0.75]], "relaxed_in": "r²SCAN+rVV10", "starting_structure": "a calculated one from the Materials Project"}, "values": {"band_gap_eV": 0.15, "gap_type": "indirect", "valence_top_at": "Γ", "conduction_bottom_at": "M", "least_direct_gap_eV": 0.61, "least_direct_gap_at": "Γ", "band_gap_with_spin_orbit_eV": 0.0}, "ground_state": {"method": "r²SCAN+rVV10", "program": "dft", "energy_above_hull_meV_per_atom": 0, "band_gap_eV": 0.0, "band_gap_with_spin_orbit_eV": 0.0, "magnetic_order": "none"}, "notes_on_the_results": {"notes": ["With the coupling, any gap is under 0.05 eV.", "The remaining notes are on the crystal's structure and ground state.", "The ground state's bands, in r²SCAN+rVV10, touch or overlap only slightly, and that functional can close a real gap."]}, "run_times": {"this_property": ["HSE06 single point (6 atoms, 108 k-points): 12 s on 16 vCPUs (AMD EPYC).", "HSE06 single point with band energies (6 atoms, 108 k-points, bands at 3 k-points): 53 s on 16 vCPUs (Intel Xeon).", "HSE06+SOC single point (6 atoms, 108 k-points): 4.4 min on 16 vCPUs (AMD EPYC).", "Together these used 88 vCPU-minutes."]}}